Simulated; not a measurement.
{"formula": "CaSc2S4", "space_group": "Pnma", "property": "point defect", "of": {"defect": "Ca vacancy"}, "method": {"name": "HSE06 supercell at one k-point, with the atoms held where r²SCAN left them after a search in PBEsol, and corrected for its size", "program": "VASP 6.6.1, with our DFT code for the band gap and the permittivities, and pydefect 0.10.1 for the correction"}, "notes": ["Charges from +2 to −2 were calculated, in a supercell of 84 atoms whose images lie 11.2 Å apart. There, at one mean-value k-point, away from Γ, VASP relaxed 38 defect structures with PBEsol, and then, with r²SCAN, the best at each charge that the defect held. A relaxation stops, often at its first step in the second functional, once it is predicted to gain under 4 meV more in the first or 8 meV in the second, and that gain is counted. One that runs out of steps may have up to 50 meV left. The size correction (after Kumagai and Oba) uses a static permittivity of 17.9 to 20.0 by axis.", "At a charge of 0 or above, the vacancy's holes can bond the anions around it in many ways. So further starting structures brought those anions together, or moved one towards the empty site. The most promising new structures, if any, were also relaxed in r²SCAN, and count where it finds them clearly lower. A still lower one isn't ruled out.", "Only the nearest neighbours are listed, so longer bonds may be left out.", "The remaining notes are on the crystal's structure and ground state.", "The gap in r²SCAN is typically 20 to 30% too narrow, by our tests."], "caution": "Some of these results are doubtful; see the notes after them.", "structure": {"cell": {"a": 11.541, "b": 3.735, "c": 13.491}, "sites": [["Ca", "4c", 0.2399, 0.25, 0.1668], ["Sc", "4c", 0.0574, 0.25, 0.3879], ["Sc", "4c", 0.0857, 0.25, 0.9033], ["S", "4c", 0.0916, 0.25, 0.5748], ["S", "4c", 0.298, 0.25, 0.831], ["S", "4c", 0.3747, 0.25, 0.533], ["S", "4c", 0.4668, 0.25, 0.285]], "relaxed_in": "r²SCAN", "starting_structure": "a measured one from the Crystallography Open Database"}, "values": {"host_band_gap_eV": 2.27, "stable_charges": null, "transition_levels": [{"charges": "+2/0", "above_valence_band_eV": null, "below_conduction_band_eV": null}, {"charges": "0/-2", "above_valence_band_eV": 0.53, "below_conduction_band_eV": 1.74}]}, "ground_state": {"method": "r²SCAN", "program": "our DFT code", "energy_above_hull_meV_per_atom": 0, "magnetic_order": "none"}, "notes_on_the_results": {"notes": ["VASP then ran HSE06 on four of the defect's structures and on the perfect cell, with the atoms held. Those are the states that were stable in r²SCAN or might become so, and the hybrid hasn't tested any other charge. The valence-band top is the perfect cell's highest level, moved by r²SCAN's step from its k-point to the true top, and the gap of 2.3 eV is HSE06's by our DFT code.", "As the Fermi level rises through the gap, the defect's charge seems to go from +2 to 0, then −2. (+2/0) isn't settled: at a charge of +1, its electron might trap itself in so polar a crystal, and no distortion that would trap it was calculated. Whatever that state's energy, the charges +2 and 0 cross 0.12 eV above the valence-band top and 2.15 eV below the conduction-band bottom. The charge of 0 may not be stable at all, since the state at a charge of +1 may lie lower. (0/−2) lies 0.53 eV above the valence-band top and 1.74 eV below the conduction-band bottom. It takes more than one electron at once (negative U), and there the charge −1 lies 0.41 eV higher by a hydrogen-like estimate.", "Counting from the valence-band top, the study from r²SCAN's energies, in the same gap, has (+2/0) unsettled at 0.06 eV; (0/−2) at 0.43 eV.", "At a charge of −2, its 8 nearest S (at first 2.91 to 3.22 Å away) move about 0.1 Å outwards. At a charge of 0, one S atom nearby moves 1.0 Å towards the site, and then has 1 S at 2.09 Å, while one other S atom moves 0.6 Å towards the site. At a charge of +2, one S atom nearby moves 1.9 Å towards the site, and then has 2 S at 2.10 Å."], "on_the_method": {"known_error": "This sort of defect wasn't checked systematically, but donors' levels deeper than 0.1 eV were 0.3 eV from measured ones on average, and anion vacancies' 0.5 eV."}}, "run_times": {"this_property": ["Our DFT code, r²SCAN single point (28 atoms, 20 k-points): 19 s on 4 vCPUs (Intel Xeon 6975P-C).", "Our DFT code, HSE06 single point with band energies (28 atoms, 24 k-points, bands at 2 k-points): 3.5 min on 32 vCPUs (AMD EPYC).", "Our DFT code, r²SCAN single point with band energies (28 atoms, 48 k-points, bands at 4 k-points): 11 s on 16 vCPUs (AMD EPYC).", "Our DFT code, r²SCAN DFPT Γ-point phonons, permittivity and Born charges with their ground state (28 atoms, 24 k-points, further k-points of its own for the field's response): 3.0 min on 16 vCPUs (AMD EPYC).", "pydefect, finite-size charge corrections, 33 runs: 2 to 6 s each on 4 vCPUs, summing to 92 s.", "Its runs, timed or not, include those on the perfect crystal, and the semilocal search for the defect's structures."]}}